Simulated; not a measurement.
{"kind": "the pinning of a ferroelectric domain wall by a point defect", "material": "LiNbO₃", "phase": "the lithium niobate structure (R3c, on hexagonal axes), whose non-polar parent is R-3c", "condition": "on its own relaxed lattice", "wall": "180° wall on (11-20), the Y wall", "defect": "W in place of Nb, with a charge of +1", "site": "at (0.5, 0.5, 0.5) of the non-polar parent's rhombohedral cell", "method": "Plane-wave PAW DFT at 0 K, with no applied field and no zero-point energy, in our DFT code, whose builds are named with the runs below. The main method is r²SCAN+rVV10, on whose forces the structures were relaxed. The periodic cell has 220 sites and two walls, and is 28 Å long. Its vectors are held at the clean cell's, midway through a step. The defect repeats every 8.9 Å along the wall, one to 82 Å², and every energy is for that area. A uniform background balances its charge, with no correction. Its images make a charged sheet, whose field can attract a wall that is more polarisable than a domain. One wall was put at 4 places, 2.6 Å apart. At each, the defect began on its own site, wherever the switching had carried that, and its diffusion wasn't searched. Deep in a domain the defect lies 9.0 Å or more from either wall. Each time DFT relaxed it, the learned potential PET-MAD then relaxed 11 shaken copies, and DFT tried the lowest other forms that it found, and those from the wall's other places, if any. A wall's stated distance leaves out any slide or lean of under a fifth of a step. At its lowest place, the host's moves and any empty site count from a clean cell whose wall lies only about there, which can shift them by 0.1 Å or more. A climbing elastic band joins each place to the next. It began on the clean wall's path, and on another too where PET-MAD found a lower one from other orders of the moving rows. The values in r²SCAN, PBEsol, LDA and HSE06 are single points on the main method's structures, stretched to each one's own lattice, which tend to agree better than separate relaxations would. A step has separate humps for Li's and Nb's crossings, and the LDA's higher one can differ from the main method's, so no barrier is given in the LDA, and its energies at the bands' tops may lie under its own tops. Our DFT code's energies are on a shifted 2×2×1 k-mesh, at a cutoff of 540 eV (510 in HSE06). Its search for lower electronic states was on for each of those points, which were closed shells, without spin.", "numerical_checks": "For 55 cases in AlN, GaN and ZnO, a cell of 1.5 or 2 times the area, with longer columns, changed 54 bindings by 0.012 eV on average (7% of their mean size, and 0.15 eV at most, though some under 0.04 eV rose by half or more), and one by 0.22 eV, or 46% (GaN's N vacancy with a charge of +3, which took another form in the wider cell). But the barrier through the defect, less the clean wall's, fell in 46 of the 47 that have one, on average by about 100% of its mean size, and in nine enough to change its sign. For three defects in PbTiO₃, at 2.25 times the area, those two changes were 27% and 87%. For six at HfO₂'s Pbca wall, at twice the area, they were 7% and 104%, and for a charged vacancy the second changed sign. At another of HfO₂'s (010) walls three bindings fell by 8 to 38%, most for a charged vacancy that had held the wall partway through a step. So barriers, and such bindings, hold only for the cell that is named. Other walls of fluorites, and the niobates, hadn't been compared so. In 16 cases VASP's bindings on the same structures differed by 4% on average. Three times as many shaken copies changed none of 15 defects in AlN, HfO₂ and PbTiO₃ by over 1 meV, but shakes can miss a lower form altogether. Only fluorites can have had such starts, and the method says if they did. ", "series": ["The 180° wall on (11-20), the Y wall, in LiNbO₃, on its own relaxed lattice, with a defect at (0.5, 0.5, 0.5) of the non-polar parent's rhombohedral cell, in a supercell of 220 sites, changing the defect"], "lab_check": "No measured barrier or binding energy was found, nor any directly measured wall energy, so those are unchecked. The main method met all three marks on walls' structure, which were set beforehand. Across LiNbO₃'s Y wall Nb's shift changes by 55.5 pm, against an imaged 55 (1% more), and goes from −90% to +90% in 4.8 Å, against 2.6 to 5.2 (arXiv:1807.06525). The Y wall is 11% lower than the X wall, and is the one that real domains favour (as quoted in arXiv:1611.02059).", "frame": "The wall lies in the xy plane, with the domain A above it and B below, and a step moves it upwards, so that B grows. From the non-polar parent, A's cations are shifted against its anions towards +x, and B's towards −x, and at a 90° wall both towards +z as well. A row is a line of atoms along x.", "meanings": "The binding energy is how far the lowest of the wall's places lies below the defect deep in the domain that it prefers. It's about zero or negative for a defect that repels the wall. The highest climb is the largest rise from any place to a later one as the wall passes, where steps beyond those calculated are taken to have the clean barrier.", "binding_energy_eV": {"r²SCAN+rVV10": 0.034, "r²SCAN": 0.036, "PBEsol": 0.031, "LDA": 0.027, "HSE06": 0.038}, "energy_deep_in_B_less_that_deep_in_A_eV": {"r²SCAN+rVV10": 0.0, "r²SCAN": -0.001, "PBEsol": 0.002, "LDA": 0.006, "HSE06": -0.002}, "clean_wall's_barrier_eV": {"r²SCAN+rVV10": 0.212, "r²SCAN": 0.214, "PBEsol": 0.172}, "barrier_of_the_step_through_the_defect_upwards_and_downwards_eV": {"r²SCAN+rVV10": [0.207, 0.207], "r²SCAN": [0.212, 0.212], "PBEsol": [0.157, 0.156], "HSE06": [0.225, 0.224]}, "highest_climb_to_pass_the_defect_upwards_and_downwards_eV": {"r²SCAN+rVV10": [0.286, 0.286], "r²SCAN": [0.293, 0.294], "PBEsol": [0.229, 0.227], "HSE06": [0.307, 0.308]}, "as_the_wall_passes": {"states": ["defect deep in A", "wall 3.9 Å below the defect", "top of band 1", "wall 1.3 Å below the defect", "top of band 2", "wall 1.3 Å above the defect", "top of band 3", "wall 3.8 Å above the defect", "defect deep in B"], "energies_eV": {"r²SCAN+rVV10": [0.0, -0.034, 0.203, 0.045, 0.252, 0.045, 0.203, -0.034, 0.0], "r²SCAN": [0.0, -0.037, 0.186, 0.044, 0.257, 0.045, 0.186, -0.037, -0.001], "PBEsol": [0.0, -0.031, 0.171, 0.04, 0.041, 0.172, -0.03, 0.002], "LDA": [0.0], "HSE06": [0.0, -0.039, 0.163, 0.044, 0.269, 0.045, 0.164, -0.04, -0.002]}}, "in_r²SCAN+rVV10": {"clean_wall_energy_mJ_per_m2": 174, "single_domain": {"lattice_Å": {"a": 5.117, "c": 13.838}, "change_of_polarisation_as_the_wall_passes_by_Berry_phases_µC_per_cm2": 165.4}, "deep_in_A": {"W in place of Nb": {"distances_to_the_nearest_counter_ions_Å": [1.82, 1.82, 1.82, 2.04, 2.05, 2.05], "Bader_charge": 3.15}, "furthest_move_of_a_host_atom": "O, by 0.11 Å"}, "deep_in_B": {"W in place of Nb": {"distances_to_the_nearest_counter_ions_Å": [1.82, 1.82, 1.82, 2.04, 2.05, 2.06], "Bader_charge": 3.15}, "furthest_move_of_a_host_atom": "O, by 0.11 Å"}, "at_the_lowest_of_the_wall's_places": {"W in place of Nb": {"distances_to_the_nearest_counter_ions_Å": [1.81, 1.82, 1.85, 1.97, 2.07, 2.08], "Bader_charge": 3.15}, "furthest_move_of_a_host_atom": "O, by 0.09 Å"}}, "from_the_last_filled_level_to_the_first_empty_one_on_the_k-mesh_deep_in_A_deep_in_B_and_at_the_lowest_place_eV": {"r²SCAN+rVV10": [3.62, 3.62, 3.57], "HSE06": [4.6, 4.6, 4.55], "with_the_walls_and_no_defect": {"r²SCAN+rVV10": 3.61, "HSE06": 4.6}}, "structure_in_r²SCAN+rVV10": {"about": "The atoms within 3.9 Å of the defect at the lowest of the wall's places, in Å from it.", "atoms": ["W 0.000 0.000 0.000", "O 0.941 -0.230 -1.534", "O 0.896 1.424 0.681", "O 0.853 -1.312 0.979", "O -1.335 1.169 -0.863", "O -1.327 -1.464 -0.623", "O -1.374 0.117 1.557", "Li -2.982 0.009 0.034", "Li -0.703 2.914 -0.011", "Li -0.624 -1.573 -2.524", "Li -0.676 -1.499 2.569", "Li 1.645 1.404 -2.483", "Li 1.646 -2.935 0.029", "Li 1.657 1.443 2.590", "O 0.921 3.035 -1.530", "O 0.914 -0.227 3.471", "O 0.963 -2.953 -1.845", "O -1.216 0.075 -3.455", "O 3.216 1.578 -0.989", "O 3.210 0.013 1.895", "Nb -2.278 1.455 2.572", "Nb -2.284 -2.964 0.021", "Nb -2.309 1.420 -2.609", "O 3.231 -1.732 -0.880", "O -1.382 2.961 1.895", "Nb 2.345 2.973 -0.009", "Nb 2.346 -1.502 2.598", "O -1.384 -3.177 1.654", "Nb 2.372 -1.591 -2.608", "Li 3.892 -0.047 0.002"]}, "run_times": ["r²SCAN+rVV10 relaxation of the unit cell in our DFT code, with starts or steps proposed by the learned potential PET-MAD, and its Berry phases (10 atoms): 77 s on 8 vCPUs (AMD EPYC).", "r²SCAN+rVV10 relaxations and elastic bands of a clean wall in our DFT code, with starts or steps proposed by the learned potential PET-MAD (110 atoms): 1,343 s on 8 vCPUs (AMD EPYC).", "r²SCAN+rVV10 single points in our DFT code, with a search for lower electronic states, 3 runs (110 to 220 atoms): 279 to 1,988 s each on 16 vCPUs (AMD EPYC).", "r²SCAN+rVV10 relaxations and elastic bands of the clean wall in the defect's cell, in our DFT code, with starts or steps proposed by the learned potential PET-MAD (220 atoms): 1,283 s on 32 vCPUs (AMD EPYC).", "r²SCAN+rVV10 relaxations of the defect with the wall at one place, in our DFT code, with starts or steps proposed by the learned potential PET-MAD, 6 runs (220 atoms): 273 to 470 s each on 16 vCPUs (AMD EPYC, Intel Xeon).", "r²SCAN+rVV10 relaxations in our DFT code, where the defect's forms at the wall's places differed, from each other's: 7 s on 16 vCPUs (Intel Xeon).", "r²SCAN+rVV10 elastic bands of one step of the wall, in our DFT code, with starts or steps proposed by the learned potential PET-MAD, 3 runs (220 atoms): 1,920 to 3,101 s each on 16 vCPUs (AMD EPYC, Intel Xeon).", "r²SCAN relaxation of the unit cell in our DFT code, with starts or steps proposed by the learned potential PET-MAD, and its Berry phases (10 atoms): 94 s on 8 vCPUs (AMD EPYC).", "r²SCAN single points in our DFT code, with a search for lower electronic states, 2 runs (220 atoms): 487 to 1,499 s each on 16 vCPUs (AMD EPYC, Intel Xeon).", "PBEsol relaxation of the unit cell in our DFT code, with starts or steps proposed by the learned potential PET-MAD, and its Berry phases (10 atoms): 50 s on 8 vCPUs (AMD EPYC).", "PBEsol single points in our DFT code, with a search for lower electronic states, 2 runs (220 atoms): 149 to 319 s each on 16 vCPUs (AMD EPYC).", "LDA relaxation of the unit cell in our DFT code, with starts or steps proposed by the learned potential PET-MAD, and its Berry phases (10 atoms): 43 s on 8 vCPUs (AMD EPYC).", "LDA single points in our DFT code, with a search for lower electronic states, 2 runs (220 atoms): 140 to 370 s each on 16 vCPUs (AMD EPYC, Intel Xeon).", "HSE06 relaxation of the unit cell in our DFT code, with starts or steps proposed by the learned potential PET-MAD (10 atoms): 138 s on 8 vCPUs (AMD EPYC).", "HSE06 single points in our DFT code, with a search for lower electronic states (220 atoms): 99 s on one H200.", "HSE06 single points in our DFT code, with a search for lower electronic states (220 atoms): 5,929 s on 32 vCPUs (Intel Xeon)."]}